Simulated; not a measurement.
{"formula": "YAuGa5", "space_group": "P4/mmm", "property": "Bader charges", "method": {"name": "r²SCAN, with Bader's analysis of the density", "program": "our DFT code", "known_error": "In our tests on over 100 crystals, our DFT code's and VASP's mean charges of an element differed by 0.01 e in the median, and by about 0.3 e at most, in perchlorates, where our DFT code's match a calculation with all the electrons."}, "notes": ["Sites are numbered by element in the order of the structure's list, and are given only where an element's atoms differ by 0.05 e or more.", "A Bader charge is not an oxidation state: in a salt it's usually smaller, and in an alloy it also counts how the atoms share the space.", "Our own script averages the atoms' charges, and gives any maximum of the density on a bond between two like atoms of a non-metal or metalloid to those atoms.", "Electrons between the atoms, as in an electride, count as an atom's unless the density has a maximum there.", "The values leave out spin–orbit coupling."], "values": {"mean_charges_e": {"Y": 1.54, "Au": -1.18, "Ga": -0.07}, "charges_of_unlike_sites_e": {"Ga1": -0.38, "Ga2": 0.0}, "mean_basin_volumes_Å3": {"Y": 15.2, "Au": 23.6, "Ga": 19.2}}, "structure": {"cell": {"a": 4.425, "c": 6.872}, "sites": [["Y", "1a", 0, 0, 0], ["Au", "1b", 0, 0, 0.5], ["Ga", "1c", 0.5, 0.5, 0], ["Ga", "4i", 0, 0.5, 0.2896]], "relaxed_in": "r²SCAN", "starting_structure": "a calculated one from the Alexandria database"}, "ground_state": {"method": "r²SCAN", "program": "our DFT code", "energy_above_hull_meV_per_atom": 93, "magnetic_order": "none"}, "run_times": {"this_property": ["Our DFT code, r²SCAN single point with Bader charges (7 atoms, 640 k-points): 22 s on 4 vCPUs (Intel Xeon)."]}}